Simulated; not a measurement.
{"formula": "TiNbAs", "space_group": "Pmmn", "property": "optical response and colour of a metal", "method": {"name": "r²SCAN", "program": "dft", "known_error": "In our tests on 21 metals, its reflectance near 633 nm missed the measured one by 4 percentage points in the median, but by 19 to 28 in copper, TiN and AuAl₂, and in an earlier test by 38 in VN."}, "notes": ["The spectrum is that of independent particles, without local fields or spin–orbit coupling. The free electrons' damping isn't calculated, but taken as 0.1 eV. The transitions between bands are smeared by 0.1 eV, and their lifetimes, which would smooth peaks and dips, are left out.", "A reflectance is a flat surface's at normal incidence, and the colour is that of its mirror reflection in daylight. They and ε are means over polarisations. The film is free-standing and has that mean ε, and the sunlight is AM1.5G. The sphere is far smaller than the wavelength, and a value for a range is a mean over photon energy.", "The lowest plasmon is taken as the first energy at which ε₁ rises through zero with an ε₂ under 2, or under 5 if that zero is sharp. The strongest peak of energy loss can lie far higher. Over 8 eV ε₁ often grazes zero, so the plasmon can be many eV wide, and another zero could have counted. Its energy hasn't been tested against measurement."], "caution": "The crystal's structure or ground state is in some doubt; see the notes after the results.", "structure": {"origin_choice": 2, "cell": {"a": 3.536, "b": 4.013, "c": 7.083}, "sites": [["Ti", "2a", 0.25, 0.25, 0.1446], ["Nb", "2b", 0.25, 0.75, 0.5094], ["As", "2a", 0.25, 0.25, 0.7843]], "relaxed_in": "r²SCAN", "starting_structure": "a calculated one from the Alexandria database"}, "values": {"unscreened_plasma_energy_of_free_electrons_eV": 3.41, "least_unscreened_plasma_energy_over_polarisations_eV": 2.64, "polarisation_of_plasmon_and_onset": "along b", "lowest_plasmon_eV": 19.71, "interband_onset_eV": null, "reflectance_percent": {"450 nm": 53, "550 nm": 55, "633 nm": 56, "650 nm": 56}, "permittivity_at_633_nm": {"ε1": 2.3, "ε2": 25}, "interband_ε2": {"0.5 eV": 97, "0.75 eV": 58, "1 eV": 37, "1.25 eV": 28, "1.5 eV": 28, "2 eV": 25, "3 eV": 18, "5 eV": 12}, "colour_CIELAB": {"L*": 79, "a*": 1, "b*": 2, "C*": 2}, "sunlight_absorbed_by_an_opaque_piece_percent": 41, "daylight_through_a_10_nm_film_percent": 20, "width_of_hyperbolic_range_eV": 0.0, "absorption_of_a_small_sphere_in_water_um2_per_um3": {"400 to 700 nm": 12, "700 to 1350 nm": 4.7}, "mean_interband_ε2_from_800_to_2500_nm": 46}, "ground_state": {"method": "r²SCAN", "program": "dft", "energy_above_hull_meV_per_atom": 63, "magnetic_order": "none"}, "notes_on_the_results": {"notes": ["The free electrons' plasma energy is 3.41 eV (3.7 along a, 3.8 along b and 2.6 along c). The plasmon is given for light polarised along b, where the crystal conducts best. That polarisation's ε₁ first rises through zero at 1.38 eV, but with an ε₂ of 27 that is too damped to count as a plasmon. The lowest zero that is sharp, or has little loss, is the plasmon at 19.71 eV.", "For light polarised along b, the ε₂ of the transitions between bands is already over 1 at 0.3 eV, the lowest energy that is looked at, so no onset is given. A clear window, in which it stays under 1 just above the plasmon, is looked for only where the plasmon lies under 5 eV.", "The absorption of a small sphere of it in water has no strong, clear peak between 0.5 and 5 eV, but rises to 42 μm² per μm³ by 5 eV. The sphere's plasmon needs ε₁ near −3.5 and a small ε₂.", "From 0.3 eV, the lowest energy that is looked at, to 1.37 eV, ε₁ is negative for one polarisation and positive for another, and that is the widest of several such stretches. But to count as hyperbolic it has to be larger in size than ε₂ in both, and no such range is 0.05 eV wide. Within that stretch it comes nearest at 0.34 eV, where ε is −14 + 104i along a, −40 + 142i along b and 24 + 89i along c.", "The remaining notes are on the crystal's structure and ground state.", "The crystal lies 63 meV per atom above another structure of this formula, one from OQMD in space group Pnma."]}, "run_times": {"this_property": ["r²SCAN single point with independent-particle optics (6 atoms, 576 k-points, 288-point k-mesh for the optics, 93 bands, k·p interpolation between the k-points): 59 s on 4 vCPUs (Intel Xeon)."]}}